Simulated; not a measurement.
{"series": "Core levels of the products of the adsorption of F2 on H-ended (100) faces", "what_changes": "the semiconductor", "about": "These values are gathered from the members' own records, and the series may have further members that aren't given here. A pair of members is compared in the methods that have both. The methods disagree on it if two put it in opposite orders, each by more than any stated margin, and it's otherwise too close to tell if one is within that margin. Signs are counted likewise. A percentage is null where the mean size is within the margin. Agreement between methods doesn't show that they're right.", "quantities": [{"quantity": "F 1s binding energy from the clean face's vacuum level, in eV", "methods_and_checks": ["Plane-wave PAW DFT in VASP 6.6.1, as the difference of total energies with and without a core hole, corrected on a surface for the hole's periodic images. Each functional takes the same structure, which r²SCAN+rVV10 in our DFT code relaxed, mostly from a learned potential's proposal. Each element's binding energies are tied to one measured line, so the functionals' agreement on their size shows little, and it's their changes between members that test them. The runs have a frozen core, and on our test molecules r²SCAN's 2p shifts of Al, Si, P and S were on average 6 to 7% larger than all-electron PySCF's, by up to 0.6 eV, and some metals' were off by as large a share or more. A small shift whose initial- and final-state parts nearly cancel can be off by a larger one. A member with unlike atoms of an element gives the sort that its note names. Unless the quantity names an element, that atom can be of another element from one member to the next, as the one that binds comes first. Outside metals each face has its own zero, its vacuum level, so a change of binding energy between faces includes that of their potentials, and spectra wouldn't show it as it stands. Members can differ in their site and coverage, and their own records have the known errors."], "members": [{"member": "Si(100)-(2×1), with one H on each dimer atom", "note": "1s of F, bonded to Si of the surface", "r²SCAN": 690.72, "HSE06": 690.61, "PBEsol": 690.63}, {"member": "Si₀.₅Ge₀.₅(100)-(2×1), with one H on each dimer atom", "note": "1s of F, bonded to Si of the surface", "r²SCAN": 690.72, "HSE06": 690.61, "PBEsol": 690.63}, {"member": "Ge(100)-(2×1), with one H on each dimer atom", "note": "1s of F, bonded to Ge of the surface", "r²SCAN": 689.39, "HSE06": 689.3, "PBEsol": 689.37}], "agreement": {"margin": 0.1, "all methods": {"on_each_member's_sign": {"agree": 3, "disagree": 0}, "on_each_pair's_order": {"agree": 2, "disagree": 0, "too_close_to_tell": 1}}, "HSE06 against r²SCAN": {"on_each_member's_sign": {"agree": 3, "disagree": 0}, "on_each_pair's_order": {"agree": 2, "disagree": 0, "too_close_to_tell": 1}, "mean_difference": -0.103, "mean_absolute_difference_as_percent_of_the_mean_size": 0.0, "mean_absolute_difference_in_changes_between_members_as_percent_of_their_mean_size": 1.5}, "PBEsol against r²SCAN": {"on_each_member's_sign": {"agree": 3, "disagree": 0}, "on_each_pair's_order": {"agree": 2, "disagree": 0, "too_close_to_tell": 1}, "mean_difference": -0.0667, "mean_absolute_difference_as_percent_of_the_mean_size": 0.0, "mean_absolute_difference_in_changes_between_members_as_percent_of_their_mean_size": 5.3}}}, {"quantity": "shift from free F2's F bonded to F, in eV", "methods_and_checks": ["Plane-wave PAW DFT in VASP 6.6.1, as the difference of total energies with and without a core hole, corrected on a surface for the hole's periodic images. Each functional takes the same structure, which r²SCAN+rVV10 in our DFT code relaxed, mostly from a learned potential's proposal. Each element's binding energies are tied to one measured line, so the functionals' agreement on their size shows little, and it's their changes between members that test them. The runs have a frozen core, and on our test molecules r²SCAN's 2p shifts of Al, Si, P and S were on average 6 to 7% larger than all-electron PySCF's, by up to 0.6 eV, and some metals' were off by as large a share or more. A small shift whose initial- and final-state parts nearly cancel can be off by a larger one. A member with unlike atoms of an element gives the sort that its note names. Unless the quantity names an element, that atom can be of another element from one member to the next, as the one that binds comes first. Outside metals each face has its own zero, its vacuum level, so a change of binding energy between faces includes that of their potentials, and spectra wouldn't show it as it stands. Members can differ in their site and coverage, and their own records have the known errors."], "members": [{"member": "Si(100)-(2×1), with one H on each dimer atom", "note": "1s of F, bonded to Si of the surface; counted from free F2's F bonded to F", "r²SCAN": -6.03, "HSE06": -6.12, "PBEsol": -6.22}, {"member": "Si₀.₅Ge₀.₅(100)-(2×1), with one H on each dimer atom", "note": "1s of F, bonded to Si of the surface; counted from free F2's F bonded to F", "r²SCAN": -6.03, "HSE06": -6.13, "PBEsol": -6.21}, {"member": "Ge(100)-(2×1), with one H on each dimer atom", "note": "1s of F, bonded to Ge of the surface; counted from free F2's F bonded to F", "r²SCAN": -7.35, "HSE06": -7.44, "PBEsol": -7.47}], "agreement": {"margin": 0.1, "all methods": {"on_each_member's_sign": {"agree": 3, "disagree": 0}, "on_each_pair's_order": {"agree": 2, "disagree": 0, "too_close_to_tell": 1}}, "HSE06 against r²SCAN": {"on_each_member's_sign": {"agree": 3, "disagree": 0}, "on_each_pair's_order": {"agree": 2, "disagree": 0, "too_close_to_tell": 1}, "mean_difference": -0.0933, "mean_absolute_difference_as_percent_of_the_mean_size": 1.4, "mean_absolute_difference_in_changes_between_members_as_percent_of_their_mean_size": 0.8}, "PBEsol against r²SCAN": {"on_each_member's_sign": {"agree": 3, "disagree": 0}, "on_each_pair's_order": {"agree": 2, "disagree": 0, "too_close_to_tell": 1}, "mean_difference": -0.163, "mean_absolute_difference_as_percent_of_the_mean_size": 2.5, "mean_absolute_difference_in_changes_between_members_as_percent_of_their_mean_size": 5.3}}}, {"quantity": "shift from the substrate's own line, of a surface atom that the species has changed, in eV", "methods_and_checks": ["Plane-wave PAW DFT in VASP 6.6.1, as the difference of total energies with and without a core hole, corrected on a surface for the hole's periodic images. Each functional takes the same structure, which r²SCAN+rVV10 in our DFT code relaxed, mostly from a learned potential's proposal. Each element's binding energies are tied to one measured line, so the functionals' agreement on their size shows little, and it's their changes between members that test them. The runs have a frozen core, and on our test molecules r²SCAN's 2p shifts of Al, Si, P and S were on average 6 to 7% larger than all-electron PySCF's, by up to 0.6 eV, and some metals' were off by as large a share or more. A small shift whose initial- and final-state parts nearly cancel can be off by a larger one. A member with unlike atoms of an element gives the sort that its note names. Unless the quantity names an element, that atom can be of another element from one member to the next, as the one that binds comes first. Outside metals each face has its own zero, its vacuum level, so a change of binding energy between faces includes that of their potentials, and spectra wouldn't show it as it stands. Members can differ in their site and coverage, and their own records have the known errors."], "members": [{"member": "Si(100)-(2×1), with one H on each dimer atom", "note": "2p3/2 of surface Si bonded to 2 Si, and to 2 F of the species", "r²SCAN": 2.33, "HSE06": 2.33, "PBEsol": 2.08}, {"member": "Si₀.₅Ge₀.₅(100)-(2×1), with one H on each dimer atom", "note": "2p3/2 of surface Si bonded to 2 Ge, and to 2 F of the species", "r²SCAN": 2.23, "HSE06": 2.23, "PBEsol": 2.0}, {"member": "Ge(100)-(2×1), with one H on each dimer atom", "note": "3d5/2 of surface Ge bonded to 3 Ge, and to F of the species", "r²SCAN": 0.8, "HSE06": 0.84, "PBEsol": 0.72}], "agreement": {"margin": 0.1, "all methods": {"on_each_member's_sign": {"agree": 3, "disagree": 0}, "on_each_pair's_order": {"agree": 2, "disagree": 0, "too_close_to_tell": 1}}, "HSE06 against r²SCAN": {"on_each_member's_sign": {"agree": 3, "disagree": 0}, "on_each_pair's_order": {"agree": 2, "disagree": 0, "too_close_to_tell": 1}, "mean_difference": 0.0133, "mean_absolute_difference_as_percent_of_the_mean_size": 0.7, "mean_absolute_difference_in_changes_between_members_as_percent_of_their_mean_size": 2.6}, "PBEsol against r²SCAN": {"on_each_member's_sign": {"agree": 3, "disagree": 0}, "on_each_pair's_order": {"agree": 2, "disagree": 0, "too_close_to_tell": 1}, "mean_difference": -0.187, "mean_absolute_difference_as_percent_of_the_mean_size": 10.4, "mean_absolute_difference_in_changes_between_members_as_percent_of_their_mean_size": 11.1}}}]}